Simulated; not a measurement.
{"formula": "Na3LiBe2F8", "space_group": "P2_1/c", "property": "relaxed structure and formation energy", "method": {"name": "r²SCAN", "program": "dft", "known_error": "On oxides and halides in our tests, it missed measured formation enthalpies by 0.07 eV per atom and volumes by 1% on average. Its competing phases and elements may have used any of our builds. Put on one zero, their energies agreed within 0.13 meV per atom in nine of ten, but about one magnetic run in fifty ended in another state."}, "notes": ["The hull is built from a list of measured and predicted phases of these elements, in the same method. Most of those were relaxed by a learned potential and then loosely by DFT, which in a few left the potential's cell as it was.", "A label such as Na1 counts that element's sites, in the structure's order.", "The formation energy is relative to bcc Na, bcc Li, hcp Be and F₂ molecules.", "Our list of phases has no other structure of this formula, so none was compared.", "The gap of a halide in r²SCAN is typically 25 to 35% too narrow, by our tests."], "values": {"formation_energy_eV_per_atom": -3.274, "energy_above_hull_meV_per_atom": 0, "cohesive_energy_eV_per_atom": 4.66, "band_gap_eV": 8.17, "gap_is_direct": false, "least_direct_gap_eV": 8.18, "density_g_per_cm3": 2.69, "volume_Å3_per_atom": 10.86, "magnetic_order": "none", "dimensions_of_bonding": 3, "is_polar": false, "nearest_neighbours_Å": {"Be–F": 1.53, "Li–F": 1.85, "Na–F": 2.24}, "neighbours": {"Na1 and Na2": "7 F at 2.24 to 2.66 Å [more F from 3.18 Å]", "Na3": "8 F (6 at 2.29 to 2.39 and 2 at 2.75 to 2.82 Å) [1 more F at 3.36 Å]", "Li": "5 F (4 at 1.85 to 1.88 and 1 at 2.48 Å)", "Be1 and Be2": "4 F at 1.53 to 1.57 Å [BeF₄ tetrahedron, angles 107 to 115°]", "F1, F2 and F4": "1 Be at 1.53 to 1.55 Å and 3 Na at 2.24 to 2.38 Å", "F3 and F8": "1 Be at 1.57 Å, 1 Li at 1.88 Å and 3 Na at 2.38 to 2.82 Å", "F5": "1 Be at 1.56 Å, 3 Na (2 at 2.32 and 1 at 2.36 Å) and 1 Li at 2.48 Å", "F6": "1 Be at 1.55 Å, 1 Li at 1.86 Å and 2 Na at 2.34 and 2.75 Å", "F7": "1 Be at 1.55 Å, 1 Li at 1.85 Å and 2 Na at 2.31 and 2.36 Å"}, "shortest_distances_of_other_pairs_Å": {"Li–Be": 2.67, "Na–Be": 2.88, "Na–Li": 2.95, "Na–Na": 3.33, "Be–Be": 3.86}, "lowest_mixture_of_other_formulas": [{"formula": "Na2BeF4", "space_group": "Pnma", "share_of_atoms": 0.5, "formation_energy_eV_per_atom": -3.252, "structure_is_from": "the Materials Project"}, {"formula": "NaLiBeF4", "space_group": "Pnma", "share_of_atoms": 0.5, "formation_energy_eV_per_atom": -3.295, "structure_is_from": "the Materials Project"}], "energy_above_that_mixture_meV_per_atom": 0}, "structure": {"cell": {"a": 6.485, "b": 9.477, "c": 9.914, "beta": 93.74}, "sites": [["Na", "4e", 0.15, 0.1143, 0.4209], ["Na", "4e", 0.139, 0.7233, 0.3607], ["Na", "4e", 0.3323, 0.0646, 0.1102], ["Li", "4e", 0.449, 0.1283, 0.6964], ["Be", "4e", 0.1237, 0.0801, 0.8425], ["Be", "4e", 0.3963, 0.6651, 0.0878], ["F", "4e", 0.0409, 0.0197, 0.2214], ["F", "4e", 0.0581, 0.1597, 0.9675], ["F", "4e", 0.1835, 0.1911, 0.7339], ["F", "4e", 0.1937, 0.5979, 0.0268], ["F", "4e", 0.3192, -0.0077, 0.8866], ["F", "4e", 0.352, 0.7144, 0.688], ["F", "4e", 0.4627, 0.0537, 0.3376], ["F", "4e", 0.4819, 0.2227, 0.532]], "relaxed_in": "r²SCAN", "before_relaxation": {"source": "a calculated one from the Materials Project", "space_group": "P2_1/c", "cell": {"a": 6.6, "b": 9.848, "c": 10.057, "beta": 93.76}, "sites": [["Na", "4e", 0.1439, 0.1101, 0.4208], ["Na", "4e", 0.1447, 0.717, 0.3672], ["Na", "4e", 0.3332, 0.077, 0.1078], ["Li", "4e", 0.4522, 0.124, 0.6992], ["Be", "4e", 0.1229, 0.0821, 0.8382], ["Be", "4e", 0.3968, 0.6625, 0.089], ["F", "4e", 0.0393, 0.0221, 0.215], ["F", "4e", 0.0615, 0.1649, 0.9603], ["F", "4e", 0.1757, 0.1836, 0.7233], ["F", "4e", 0.1957, 0.5961, 0.0294], ["F", "4e", 0.3231, 0.0016, 0.8832], ["F", "4e", 0.3534, 0.7223, 0.6904], ["F", "4e", 0.458, 0.0557, 0.3384], ["F", "4e", 0.4904, 0.2208, 0.533]]}}, "notes_on_the_results": {"notes": ["DFT reaches this structure both by itself and after a learned potential has taken the relaxation's first steps. No distortion of lower symmetry was looked for, except any that an order of spins or orbitals brings, so the crystal may be unstable against one.", "Through its 7 F, Na1 shares a face with 1 Na, edges with 4 Na and 2 Be, and corners with 2 Na, 3 Li and 3 Be. Through its 7 F, Na2 shares a face with 1 Na, edges with 3 Na, 1 Li and 2 Be, and corners with 4 Na, 2 Li and 3 Be. Through its 8 F, Na3 shares faces with 2 Na and 1 Li, edges with 3 Na, 1 Li and 1 Be, and corners with 2 Na, 1 Li and 6 Be. Through its 5 F, Li shares a face with 1 Na, edges with 2 Na and 1 Be, and corners with 6 Na and 3 Be. Through its 4 F, Be1 shares edges with 3 Na and 1 Li, and corners with 6 Na. Through its 4 F, Be2 shares edges with 2 Na, and corners with 6 Na and 3 Li.", "The relaxed crystal is itself among the listed phases, one from the Materials Project, and the Materials Project or the COD lists a sample in its space group.", "No moments survive from a start with parallel spins.", "The band gap is indirect, from the zone-boundary point k = (0.5, 0, 0) to Γ. The least direct gap lies at Γ. Here k is in the reciprocal axes of the conventional cell."]}, "run_times": {"relaxation_and_ground_state": ["The learned potential PET-MAD, first guess at the structure, which DFT may not use (56 atoms): 14 s on 4 vCPUs (Intel Xeon).", "r²SCAN single point, 3 runs (56 atoms): from 14 s (16 k-points, spin-polarised) to 20 s (60 k-points) on 16 vCPUs (AMD EPYC), summing to 49 s.", "r²SCAN relaxation, 2 runs (56 atoms, 6 steps): 14 s (12 k-points) and 20 s (16 k-points) on 16 vCPUs (AMD EPYC).", "r²SCAN single point with band energies, 2 runs (56 atoms, 16 k-points): 20 s (bands at 46 k-points) and 30 s (bands at 69 k-points) on 16 vCPUs (AMD EPYC).", "Together these used 36 vCPU-minutes."]}}